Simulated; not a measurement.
{"formula": "Be4Si2O7(OH)2", "space_group": "Cmc2_1", "property": "relaxed structure and ground state", "method": {"name": "revPBE+D3", "program": "dft", "in_general": "The crystal is relaxed with density functional theory in a plane-wave PAW code, using revPBE+D3, with spin. That is revPBE, a GGA functional, with the D3(BJ) correction for dispersion forces. DFT starts from a learned potential's guess (PET-MAD or PET-OMat) where that lies near the starting structure, and from the starting structure too where the guess goes far. A few collinear magnetic orders are tried wherever a moment survives, and the relaxation keeps the starting symmetry unless such an order lowers it. All this is at 0 K, for perfectly ordered crystals, without zero-point energy, spin–orbit coupling or a Hubbard U."}, "structure": {"cell": {"a": 8.663, "b": 15.037, "c": 4.557}, "sites": [["Be", "8b", 0.1696, 0.0548, 0], ["Be", "8b", 0.1713, 0.2781, 0.4954], ["H", "4a", 0, 0.1387, 0.7782], ["H", "4a", 0, 0.1953, 0.2668], ["Si", "8b", 0.1733, 0.3874, 0.9966], ["O", "4a", 0, 0.0966, 0.9409], ["O", "4a", 0, 0.2369, 0.4318], ["O", "4a", 0, 0.4233, 0.9239], ["O", "8b", 0.1997, 0.289, 0.8485], ["O", "8b", 0.2005, 0.0437, 0.3532], ["O", "8b", 0.2027, 0.3768, 0.35]], "relaxed_in": "revPBE+D3", "starting_structure": "a measured one from the Crystallography Open Database", "before_relaxation": {"space_group": "Cmc2_1", "cell": {"a": 8.713, "b": 15.268, "c": 4.568}, "sites": [["Be", "8b", 0.1726, 0.0525, 0], ["Be", "8b", 0.1736, 0.2798, 0.4947], ["H", "4a", 0, 0.1325, 0.7968], ["H", "4a", 0, 0.2006, 0.2641], ["Si", "8b", 0.1749, 0.3859, 0.9978], ["O", "4a", 0, 0.0876, 0.9416], ["O", "4a", 0, 0.2447, 0.4315], ["O", "4a", 0, 0.4153, 0.9354], ["O", "8b", 0.2062, 0.2909, 0.845], ["O", "8b", 0.2095, 0.043, 0.3503], ["O", "8b", 0.2101, 0.3757, 0.3438]]}}, "values": {"volume_Å3_per_atom": 8.73, "density_g_per_cm3": 2.67, "formation_energy_eV_per_atom": -2.365, "band_gap_eV": 6.25, "least_direct_gap_eV": 6.44, "magnetic_order": "none"}, "measured": ["Measured at an unlisted temperature: a = 8.713 Å, b = 15.268 Å and c = 4.568 Å (Downs and Ross, American Mineralogist 72, 979, 1987; COD 9001104). The relaxed volume is 2.3% smaller. In the measured cell, the relaxed fractional coordinates put every atom within 0.14 Å of its measured place."], "notes_on_the_results": {"notes": ["Relaxed Be₄Si₂O₇(OH)₂: space group Cmc2_1, 34 atoms in the primitive cell, 8.73 Å³ per atom, 2.67 g/cm³", "Neighbours: Be1 and Be2 have 4 O at 1.62 to 1.66 Å [BeO₄ tetrahedron, angles 106 to 115°]. H1 and H2 have 1 O at 0.98 Å, and face 1 O at 2.10 to 2.16 Å (O–H···O 175 to 177°). Si has 4 O (1 at 1.63 and 3 at 1.64 Å) [SiO₄ tetrahedron]. O1 and O2 have 1 H at 0.98 Å and 2 Be at 1.62 to 1.63 Å (Be–O–Be 130 to 131°). O3 has 2 Si at 1.63 Å (134° apart). O4, O5 and O6 have 2 Be at 1.64 to 1.66 Å and 1 Si at 1.64 Å. The shortest Be–Si distance is 2.78 Å, Be–Be 2.79 Å and Si–Si 3.00 Å.", "Formation energy: −2.365 eV per atom, from hcp Be (space group P6_3/mmc), H₂ molecules, Si (space group Fd-3m) and O₂ molecules.", "Magnetism: no moments survive from a start with parallel spins.", "Band gap (revPBE+D3): 6.25 eV, indirect, from a point near k = (0.46, 0, 0.45) to Γ. The least direct gap is 6.44 eV, at Γ. Here k is in the reciprocal axes of the conventional cell."]}, "run_times": {"this_calculation": ["The learned potential PET-MAD, first guess at the structure, which DFT may not use (34 atoms): 13 s on 4 vCPUs (AMD EPYC).", "revPBE+D3 single point, 2 runs (34 atoms): 11 s (32 k-points, spin-polarised) and 17 s (120 k-points) on 4 vCPUs (AMD EPYC).", "revPBE+D3 relaxation (34 atoms, 32 k-points, 7 steps): 13 s on 4 vCPUs (AMD EPYC).", "revPBE+D3 single point with band energies (34 atoms, 32 k-points, bands at 64 k-points): 19 s on 16 vCPUs (Intel Xeon).", "revPBE+D3 single point with band energies, 2 runs (34 atoms, 32 k-points): 9 s (bands at 11 k-points) and 11 s (bands at 15 k-points) on 4 vCPUs (AMD EPYC).", "s-dftd3, D3 dispersion energies at several volumes (34 atoms): 1 s on 4 vCPUs (AMD EPYC).", "Together these used 10 vCPU-minutes."]}}